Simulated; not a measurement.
{"formula": "Ca2Cu2O5", "space_group": "Pna2_1", "property": "relaxed structure and formation energy", "method": {"name": "r²SCAN", "program": "dft", "known_error": "On oxides and halides in our tests, it missed measured formation enthalpies by 0.07 eV per atom and volumes by 1% on average. Its competing phases and elements may have used any of our builds. Put on one zero, their energies agreed within 0.13 meV per atom in nine of ten, but about one magnetic run in fifty ended in another state."}, "notes": ["A learned potential took the relaxation's first steps, and DFT finished it. No distortion of lower symmetry was looked for, except any that an order of spins or orbitals brings, so the crystal may be unstable against one.", "The hull is built from a list of measured and predicted phases of these elements, in the same method. Most of those were relaxed by a learned potential and then loosely by DFT, which in a few left the potential's cell as it was.", "In our tests the cohesive energies of 22 transition metals missed by 0.4 eV per atom on average, and a compound carries its elements' errors in proportion.", "A label such as Ca1 counts that element's sites, in the structure's order.", "The formation energy is relative to fcc Ca, fcc Cu and O₂ molecules.", "The relaxed crystal is itself among the listed phases, one from the Materials Project.", "In our tests on oxides and fluorides of Cu or Ag that is beyond divalent, the gap in r²SCAN was typically 45 to 65% narrower than HSE06's, which may itself be too wide."], "structure": {"cell": {"a": 10.39, "b": 3.522, "c": 12.642}, "sites": [["Ca", "4a", 0.0465, 0.1789, 0], ["Ca", "4a", 0.2044, 0.1748, 0.3339], ["Cu", "4a", 0.0119, 0.356, 0.7167], ["Cu", "4a", 0.2372, 0.1389, 0.6206], ["O", "4a", 0.0584, 0.6747, 0.3476], ["O", "4a", 0.0814, 0.3344, 0.5821], ["O", "4a", 0.1245, 0.3666, 0.1679], ["O", "4a", 0.1671, 0.1567, 0.7556], ["O", "4a", 0.1924, 0.6755, 0.9903]], "relaxed_in": "r²SCAN", "before_relaxation": {"source": "a calculated one from the Materials Project", "space_group": "Pna2_1", "cell": {"a": 10.399, "b": 3.523, "c": 12.688}, "sites": [["Ca", "4a", 0.0458, 0.1765, 0], ["Ca", "4a", 0.2045, 0.1747, 0.3336], ["Cu", "4a", 0.0126, 0.3585, 0.7165], ["Cu", "4a", 0.2377, 0.1378, 0.6205], ["O", "4a", 0.0578, 0.6741, 0.3471], ["O", "4a", 0.082, 0.3361, 0.582], ["O", "4a", 0.1241, 0.363, 0.1677], ["O", "4a", 0.1677, 0.1571, 0.7553], ["O", "4a", 0.1922, 0.6734, 0.9902]]}}, "values": {"formation_energy_eV_per_atom": -1.87, "energy_above_hull_meV_per_atom": 14, "cohesive_energy_eV_per_atom": 4.78, "band_gap_eV": 1.35, "gap_is_direct": true, "least_direct_gap_eV": 1.35, "density_g_per_cm3": 4.12, "volume_Å3_per_atom": 12.85, "magnetic_order": "none", "dimensions_of_bonding": 3, "is_polar": true, "nearest_neighbours_Å": {"Cu–O": 1.81, "Ca–O": 2.25}, "neighbours": {"Ca1 and Ca2": "6 O at 2.25 to 2.47 Å", "Cu1 and Cu2": "4 O at 1.81 to 1.86 Å [CuO₄ square, angles 83 to 95°]", "O1 and O5": "1 Cu at 1.81 Å and 3 Ca at 2.25 to 2.34 Å", "O2, O3 and O4": "2 Cu at 1.83 to 1.86 Å (96 to 116° apart) and 2 Ca at 2.36 to 2.47 Å"}, "shortest_distances_of_other_pairs_Å": {"Cu–Cu": 2.75, "Ca–Cu": 3.16, "Ca–Ca": 3.52}, "lowest_mixture_of_other_formulas": [{"formula": "CaCu2O4", "space_group": "I4_1/a", "share_of_atoms": 0.778, "formation_energy_eV_per_atom": -1.502, "structure_is_from": "the Materials Project"}, {"formula": "CaO", "space_group": "Fm-3m", "share_of_atoms": 0.222, "formation_energy_eV_per_atom": -3.219, "structure_is_from": "the Materials Project"}], "energy_above_that_mixture_meV_per_atom": 14}, "notes_on_the_results": {"notes": ["Through its 6 O, each Ca shares edges with 2 Ca and 2 Cu, and corners with 5 Ca (Ca–O–Ca 102 to 147°) and 5 Cu. Through its 4 O, each Cu shares edges with 2 Ca and 1 Cu, and corners with 5 Ca and 1 Cu (Cu–O–Cu 116°).", "Learned potentials relaxed some other structures of this formula and put them higher, and DFT didn't calculate them. The nearest are in space groups Pbam and Ima2, and are estimated to lie about 100 and 125 meV per atom higher.", "No moments survive from a start with parallel spins.", "The band gap is direct, at Γ."]}, "run_times": {"relaxation_and_ground_state": ["The learned potential PET-MAD, first guess at the structure, which DFT may not use (36 atoms): 19 s on 4 vCPUs (AMD EPYC).", "r²SCAN single point, 2 runs (36 atoms): 24 s (24 k-points, spin-polarised) and 31 s (108 k-points) on 16 vCPUs (AMD EPYC).", "r²SCAN relaxation (36 atoms, 24 k-points, 6 steps): 24 s on 16 vCPUs (AMD EPYC).", "r²SCAN single point with band energies (36 atoms, 24 k-points, bands at 51 k-points): 47 s on 16 vCPUs (AMD EPYC).", "r²SCAN single point with band energies, 2 runs (36 atoms, 24 k-points): 30 s (bands at 4 k-points) and 42 s (bands at 7 k-points) on 4 vCPUs (AMD EPYC).", "Together these used 40 vCPU-minutes."]}}